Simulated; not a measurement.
{"formula": "Mn3GaVSe8", "space_group": "R3m", "property": "magnetic moments under pressure", "method": {"name": "r²SCAN, from cells of slightly less and more volume with the shape and atoms relaxed, at 0 K", "program": "dft", "known_error": "In our tests of r²SCAN on three strongly magnetic metals, the net moment's fall with pressure was within 12% of the measured one in two of them, but three times too small in YFe₂, and in 29 crystals whose d ln m/d ln V was 1 or more, another meta-GGA found no magnetic order in half, and typically differed by a factor of two in the rest."}, "notes": ["The remaining notes are on the crystal's structure and ground state.", "Without a U, r²SCAN can turn an insulating sulfide or selenide with moments into a metal, as r²SCAN did GaV₄S₈ in our tests, though most such metals had no gap in HSE06 either.", "r²SCAN can give a metal moments that are too large, or that the real one lacks, and can choose the wrong order."], "caution": "The crystal's structure or ground state is in some doubt; see the notes after the results.", "values": {"log_moment_slope_with_log_volume": 0.54, "hydrostatic_bulk_modulus_GPa": 49.4}, "structure": {"cell": {"a": 7.429, "c": 18.204}, "sites": [["Mn", "9b", 0.157, 0.843, 0], ["Ga", "3a", 0, 0, 0.5405], ["V", "3a", 0, 0, 0.156], ["Se", "3a", 0, 0, 0.4062], ["Se", "3a", 0, 0, 0.9204], ["Se", "9b", 0.1553, 0.8447, 0.2512], ["Se", "9b", 0.1744, 0.8256, 0.7457]], "relaxed_in": "r²SCAN", "starting_structure": "a calculated one, made by putting other elements into a structure from the Materials Project or the Crystallography Open Database and relaxing it with the learned potential PET-OMat"}, "ground_state": {"method": "r²SCAN", "program": "dft", "energy_above_hull_meV_per_atom": 39, "magnetic_order": "antiferromagnetic"}, "notes_on_the_results": {"notes": ["With 2% less and more volume (steps of 0.02 in ln V), and the shape and atoms relaxed, in the same magnetic order, the pressure changes by +1.03 and −0.94 GPa, which is a bulk modulus of 49.4 GPa. Each 1% of volume changes a by 0.33% and c by 0.33%.", "The integral of the spin density's size, which is 1.20 μB per atom, changes by −1.08% when squeezed and by +1.09% when stretched, so d ln m/d ln V is 0.54.", "The remaining notes are on the crystal's structure and ground state.", "The crystal's relaxation moved far from the starting structure."]}, "run_times": {"this_property": ["r²SCAN relaxation in a fixed cell, 5 runs (26 atoms, 196 k-points, spin-polarised): from 1.9 min (1 step) to 4.0 min (6 steps) on 16 vCPUs (AMD EPYC), summing to 15 min."]}}